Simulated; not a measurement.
{"formula": "Al2SbAs", "space_group": "P-4m2", "property": "barrier to an ion's migration", "of": {"ion": "As", "charge": -3, "mechanism": "vacancy", "path": "the easiest"}, "method": {"name": "r²SCAN+rVV10 in a supercell, on paths from nudged elastic bands in the learned potential PET-OMat", "program": "The DFT code, with UPET 0.3.1 and ASE 3.30 for the paths", "known_error": "Ions with a charge of over 2, whose supercells err more, weren't tested against measurements, but plain r²SCAN missed 15 measured barriers of other vacancies by 0.12 eV on average."}, "notes": ["Within one search, any second potential only recalculates the energies, with no atom moved, and its figures aren't given here.", "The values leave out spin–orbit coupling.", "The remaining notes are on the crystal's structure and ground state.", "Without spin–orbit coupling, a narrow gap in r²SCAN+rVV10 of a compound of Sb, Te, Hg or Tl can be too wide as well as too narrow.", "With spin–orbit coupling a gap in r²SCAN+rVV10 is usually too narrow, so it needn't be nearer the real one than the gap without."], "values": {"barrier_eV": null}, "structure": {"cell": {"a": 4.177, "c": 5.92}, "sites": [["Al", "2g", 0, 0.5, 0.2692], ["Sb", "1a", 0, 0, 0], ["As", "1c", 0.5, 0.5, 0.5]], "relaxed_in": "r²SCAN+rVV10", "starting_structure": "an ordered model of a disordered alloy, made by putting other elements into a structure from the Materials Project or the Crystallography Open Database and relaxing it with the learned potential PET-OMat"}, "ground_state": {"method": "r²SCAN+rVV10", "program": "dft", "energy_above_hull_meV_per_atom": 37, "magnetic_order": "none"}, "notes_on_the_results": {"notes": ["No barrier is given, since with the charge of As as a simple ion, the supercell of one of the vacancy's forms has an empty level that is no higher than the top of the crystal's valence band, so the vacancy wouldn't keep that charge in r²SCAN+rVV10.", "The search ran in the learned potential PET-OMat, in a supercell of 64 atoms that repeats every 11.8 Å, with the crystal's lattice held. The vacancy is made by removing As³⁻, against a uniform background charge. A real vacancy may take a lower charge than that.", "As the potential relaxes it in this supercell, without DFT, the vacancy can rest in several forms. The lowest turned up only along one of the paths, and is on a single site. Another, which is 0.11 eV higher, is on a single site. In r²SCAN+rVV10, the form that turned up along a path is the lowest, and the plain vacancy is 0.12 eV higher. As DFT relaxed the plain vacancy, an atom moved 1.0 Å, so its energy may be another form's. As DFT relaxed the form that turned up along a path, an atom moved 1.2 Å, so its energy may be another form's.", "Energies are counted from the vacancy's lowest form, and the potential's values, in the same supercell, are in brackets. Those come from structures that the potential relaxed and DFT didn't. The hop calculated in r²SCAN+rVV10 is one of 4.18 Å along a, with its saddle at 3.49 eV (2.38).", "DFT's steps broke off before they had settled the saddle at 3.49 eV, so that energy is only the last step's, and is no result. The potential's own energies, on structures that it relaxed and DFT didn't, give 2.38 eV in this supercell. Taken as they stand, DFT's give a path in the ab plane at 3.49 eV. That figure comes from a run that broke down, so it is no result."]}, "run_times": {"this_property": ["The learned potential PET-MAD, relaxations and nudged elastic bands for a vacancy's hops (63 atoms, at least 1 path, minima and saddles relaxed again with 255 atoms): 6.7 min on 16 vCPUs (Intel Xeon).", "The learned potential PET-OMat, relaxations and nudged elastic bands for a vacancy's hops (63 atoms, at least 2 paths, minima and saddles relaxed again with 255 atoms): 8.6 min on 16 vCPUs (AMD EPYC).", "The learned potential PET-OMat, finite-difference Hessian to precondition DFT's steps, 3 runs (63 atoms): 23 to 24 s each on 4 vCPUs (Intel Xeon), summing to 71 s.", "r²SCAN+rVV10 single point, 28 runs (63 atoms, 1 k-point, charged cell): 16 to 52 s each on 4 vCPUs, summing to 13 min.", "Together these used 5.0 vCPU-hours."]}}